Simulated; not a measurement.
{"formula": "CaSn", "space_group": "Cmcm", "property": "Bader charges", "method": {"name": "r²SCAN, with Bader's analysis of the density", "program": "our DFT code", "known_error": "In our tests on over 100 crystals, our DFT code's and VASP's mean charges of an element differed by 0.01 e in the median, and by about 0.3 e at most, in perchlorates, where our DFT code's match a calculation with all the electrons."}, "notes": ["A Bader charge is not an oxidation state: in a salt it's usually smaller, and in an alloy it also counts how the atoms share the space.", "Our own script averages the atoms' charges, and gives any maximum of the density on a bond between two like atoms of a non-metal or metalloid to those atoms.", "Electrons between the atoms, as in an electride, count as an atom's unless the density has a maximum there.", "The values leave out spin–orbit coupling."], "values": {"mean_charges_e": {"Ca": 1.36, "Sn": -1.36}, "mean_basin_volumes_Å3": {"Ca": 16.2, "Sn": 44.5}}, "structure": {"cell": {"a": 4.818, "b": 11.521, "c": 4.37}, "sites": [["Ca", "4c", 0, 0.1335, 0.25], ["Sn", "4c", 0, 0.4155, 0.25]], "relaxed_in": "r²SCAN", "starting_structure": "a calculated one from the Materials Project"}, "ground_state": {"method": "r²SCAN", "program": "our DFT code", "energy_above_hull_meV_per_atom": 0, "magnetic_order": "none"}, "run_times": {"this_property": ["Our DFT code, r²SCAN single point with Bader charges (4 atoms, 1,760 k-points): 11 s on 4 vCPUs (AMD EPYC)."]}}